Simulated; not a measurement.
{"formula": "CsNpVCl6", "space_group": "P312", "property": "orbital make-up of the electronic states", "method": {"name": "r²SCAN+U (U = 1 eV on Np and 1 eV on V), with Löwdin's projections of the states", "program": "dft", "known_error": "We haven't tested it with a U on an f shell, and without a U another choice of orbitals often changes a share by 10 to 60% of itself, and typically moves a centre by 0.1 eV, or by 0.3 for an early metal's d and 0.7 for a metal's p."}, "notes": ["The DFT code projects the states on free atoms' orbitals, made orthogonal by Löwdin's method, and our own script averages over energy, so counts and shares are approximate.", "A shell's centre is the mean energy of the middle 80% of its filled states, over all its element's atoms, and its marks are the means around their 10% and 90% points. Its count includes its share of the bonds, so a formally empty shell has one too.", "Energies are from the valence-band top, and states are counted down to −12 eV, or −17 for Cs 5p, Np 6d, V 3d and Cl 3p. A shell may have gaps between its marks, so its centre is a mean and needn't be a level. Weight in a distant band can pull a mark far out, and the centre too.", "The U lowers the filled states of the shell that it acts on and raises the empty ones, so these figures depend on its size.", "In reality the 5f states of Np are much changed by spin–orbit coupling and by correlation, which are left out, so their figures are only a rough guide.", "The shares of the highest filled and the lowest empty state are means over any states that are degenerate with them. Those within 0.3 eV can differ, since a flatter band nearby can outweigh that state.", "The rest of the states lies in shells that aren't named, such as most elements' outer s, or in no orbital, as between the atoms. Most metals' empty p shells aren't projected on, so their neighbours' counts and shares take in part of that weight.", "The empty d shell of Cs isn't projected on, so the other atoms' shares take in part of that weight.", "The d shell of Np is wide enough to take in part of the neighbours' states, so its weight in the filled states can be too high.", "These states are calculated without spin–orbit coupling, which would split Cs 5p.", "The remaining notes are on the crystal's structure and ground state.", "The ground state's moments on neptunium are the spins alone, without the orbital moments that spin–orbit coupling brings. The real moments on neptunium, and their order, may be quite different, or they may vanish.", "In our tests on five chlorides and bromides, the gap in r²SCAN with a U was up to 1.5 eV too narrow.", "r²SCAN+U can choose the wrong magnetic order, or give one to a crystal that really has none."], "caution": "The crystal's structure or ground state is in some doubt; see the notes after the results.", "structure": {"cell": {"a": 6.802, "c": 7.907}, "sites": [["Cs", "1a", 0, 0, 0], ["Np", "1d", "1/3", "2/3", 0.5], ["V", "1f", "2/3", "1/3", 0.5], ["Cl", "6l", 0.3791, 0.0267, 0.3092]], "relaxed_in": "r²SCAN+U (U = 1 eV on Np and 1 eV on V)", "starting_structure": "a calculated one from the Alexandria database"}, "values": {"filled_shells": {"Cs 5p": {"electrons_per_atom": 6.0, "centre_eV": -8.08, "lower_mark_eV": -8.1, "upper_mark_eV": -8.0}, "Np 6d": {"electrons_per_atom": 1.6, "centre_eV": null, "lower_mark_eV": null, "upper_mark_eV": -3.0}, "Np 5f": {"electrons_per_atom": 4.2, "centre_eV": -0.39, "lower_mark_eV": -2.1, "upper_mark_eV": -0.1}, "V 3d": {"electrons_per_atom": 3.6, "centre_eV": -0.89, "lower_mark_eV": -3.9, "upper_mark_eV": 0.0}, "Cl 3p": {"electrons_per_atom": 5.5, "centre_eV": -3.4, "lower_mark_eV": -4.4, "upper_mark_eV": -2.6}}, "shares_within_0.3_eV_of_the_valence_band_top_percent": {"V 3d": 50, "Np 5f": 38, "Cl 3p": 11, "the rest": 1}, "shares_within_0.3_eV_of_the_conduction_band_bottom_percent": {"Np 5f": 94, "Cl 3p": 2, "V 3d": 1, "Np 6d": 1, "the rest": 2}, "shares_of_the_highest_filled_state_percent": {"V 3d": 58, "Np 5f": 25, "Cl 3p": 15, "the rest": 1}, "shares_of_the_lowest_empty_state_percent": {"Np 5f": 97, "Cl 3p": 1, "the rest": 2}, "other_spins_edge_below_the_valence_band_top_eV": 2.5, "other_spins_edge_above_the_conduction_band_bottom_eV": 0.77, "top_and_bottom_have_opposite_spins": false}, "ground_state": {"method": "r²SCAN+U", "program": "dft", "energy_above_hull_meV_per_atom": 68, "magnetic_order": "ferromagnetic", "kind_of_order_is_decided_in_this_method": false}, "notes_on_the_results": {"notes": ["Part of Np 6d lies far down, among the s bands, which pull its lower mark down to −15.6 eV, and can pull its centre too, which comes out at −5.97 eV, so neither is given as a value.", "The highest energy at which Cs 5p holds most of the states is −8.02 eV, and the next band begins 3.00 eV above that.", "The remaining notes are on the crystal's structure and ground state.", "The magnetic order is undecided, since the lowest states are too close to rank with confidence.", "The electrons with a U may settle in several states, and this is the lowest that a search found in this cell."]}, "run_times": {"this_property": ["r²SCAN+U single point with density of states (9 atoms, 100 k-points, 700-point k-mesh for the density of states, spin-polarised): 68 s on 16 vCPUs (Intel Xeon)."]}}